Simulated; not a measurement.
{"formula": "ZnAlB", "space_group": "P3m1", "property": "Bader charges", "method": {"name": "r²SCAN, with Bader's analysis of the density", "program": "our DFT code", "known_error": "In our tests on over 100 crystals, our DFT code's and VASP's mean charges of an element differed by 0.01 e in the median, and by about 0.3 e at most, in perchlorates, where our DFT code's match a calculation with all the electrons."}, "notes": ["Sites are numbered by element in the order of the structure's list, and are given only where an element's atoms differ by 0.05 e or more.", "A Bader charge is not an oxidation state: in a salt it's usually smaller, and in an alloy it also counts how the atoms share the space.", "Our own script averages the atoms' charges, and gives any maximum of the density on a bond between two like atoms of a non-metal or metalloid to those atoms.", "Electrons between the atoms, as in an electride, count as an atom's unless the density has a maximum there."], "structure": {"cell": {"a": 2.993, "c": 9.545}, "sites": [["Zn", "1a", 0, 0, 0], ["Zn", "1b", "1/3", "2/3", 0.2064], ["Al", "1a", 0, 0, 0.4228], ["Al", "1c", "2/3", "1/3", 0.7882], ["B", "1b", "1/3", "2/3", 0.5945], ["B", "1c", "2/3", "1/3", 0.5711]], "relaxed_in": "r²SCAN", "starting_structure": "a calculated one from the Alexandria database"}, "values": {"mean_charges_e": {"Zn": -0.46, "Al": 1.56, "B": -1.1}, "charges_of_unlike_sites_e": {"Al1": 1.81, "Al2": 1.32, "B1": -0.57, "B2": -1.63}, "mean_basin_volumes_Å3": {"Zn": 17.4, "Al": 8.6, "B": 11.1}}, "ground_state": {"method": "r²SCAN", "program": "our DFT code", "energy_above_hull_meV_per_atom": 68, "magnetic_order": "none"}, "notes_on_the_results": {"notes": ["The remaining notes are on the crystal's structure and ground state.", "The crystal's relaxation began in space group Cm with 6 atoms in the primitive cell, and ended within 0.03 Å of the higher symmetry of space group P3m1."]}, "run_times": {"this_property": ["Our DFT code, r²SCAN single point with Bader charges (6 atoms, 1,200 k-points): 42 s on 4 vCPUs (Intel Xeon)."]}}